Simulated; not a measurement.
{"series": "Guests put into the same voids of amorphous Pd₇₈Cu₆Si₁₆, in which only the guest changes", "guest": "Pb", "host": "amorphous Pd₇₈Cu₆Si₁₆", "what": "One extra Pb atom, put in turn into each cell's roomiest void and the roomiest that lies 4.5 Å or more from that, and the lowest way that was found out of the place in which it comes to rest. That can be the site of a host atom, which it has pushed away. These are single hops, often uphill or with neighbours moving too, and not a path across the film.", "method": "Plane-wave PAW DFT in our DFT code, in neutral cells at the host's own lattice, with a Gaussian smearing of 0.1 eV and no vibrational terms. r²SCAN relaxed the atoms to about 0.025 eV/Å, and ran climbing-image elastic bands to 0.06, at the one k-point (¼, ¼, ¼) and without the program's default test that a top has only one unstable direction. Its energies are single points with a search for lower electronic states, on a shifted 2×2×2 mesh, with a smooth cutoff centred on 510 eV, and are extrapolated to no smearing. PBEsol and RPBE have the same structures, scaled to the host's volume in that functional, with no relaxation or search of their own, so a very low barrier can come out negative. They start from r²SCAN's state, or for a foreign guest from V to Ni afresh, with a moment on it.", "search": "The learned potential PET-MAD-S 1.6 let the guest fall, up to six times, to any lower state that it found within 2 Å or behind a barrier under 0.3 eV. It then pulled it in up to 16 directions until it rested in a well 2 Å or more away, and relaxed up to six of those paths. r²SCAN ran up to four of the lowest. From r²SCAN's start, the learned potential PET-MAD then made bands to up to 32 points around the guest, and r²SCAN ran up to three of the lowest. Where r²SCAN met a lower start, both searches proposed again from there, for up to six rounds in all. r²SCAN's lowest band from the last start that moves the guest 1.8 Å or more is given, with any that ends in a well preferred.", "definitions": "The solution energy is the cell's with the guest, less the host's and that of an atom of the guest's element. Where the host relaxed to a lower state once the guest was taken out, that state is the reference (host_settled_by_eV). The barrier is the path's top over its start, and the top over the element is the sum of those two. Any settling of the glass along the path counts in its top and end. An element's reference is its crystal, relaxed in each functional: face-centred cubic Pb. A rate is (kT/h) exp(−barrier/kT), with that prefactor assumed, for a guest that is already at the start. It ignores the hop back, and so is no rate of diffusion. Neighbours lie within 0.45 Å of the sum of the two covalent radii. Charges and volumes are Bader's, and are null where the program warned of unstable basins at or beside the guest, and for Be, whose charges proved erratic. Moments are Hirshfeld's, and in a host that is otherwise no magnet a small one on the cell alone may be an artefact. atoms_near lists those within 3.6 Å of the guest, by their x, y and z from it in Å. band is at the one k-point, and gives each image's distance of the guest from its start in Å, and its energy in eV. Of the other bands, an unfinished one was usually stopped as too high, so its top is no saddle, and one to no well ends under 0.05 eV below its top. band's_warnings are the program's own codes. estimated_change_at_a_relaxed_volume_eV comes from the pressures and the bulk modulus, and isn't included in any value.", "lab_check": "This missed its check. In 16 scored cases in Pd–Cu–Si and Fe–Ni–B glasses, the main method's mean barrier was on average 58% from the measured activation energy of diffusion (as tabulated by Faupel et al., Rev. Mod. Phys., 2003), and too low in all, where our mark was 25%. So these single hops' barriers and rates shouldn't be taken for those of long-range diffusion. Changes between guests in one glass were off by a mean of 0.84 eV, or 95% of their measured size, and 29 of the 45 over 0.3 eV had the right sign. No solution energy was checked.", "known_errors": "Sites differ, so in nitrides and carbides a case's mean solution energy has a standard error of about 0.24 eV (34% of its typical size), and its mean barrier one of 0.23 eV (18%). In other hosts those are 0.16 eV (26%) and 0.18 eV (16%). A missed path leaves a barrier too high, and a missed site leaves a solution energy too high and usually its barrier too low. A settling of the glass that no run exposed counts as binding, and leaves a solution energy too low. The later rounds of the search lowered the first round's top by over 0.1 eV in 161 of 791 voids. In 5% of hops the motion across the top is chiefly the host's, so the barrier of the guest's own step may differ. In 15 cases, a search twice as hard from another seed moved 90 solution energies by a mean of 0.24 eV (31% of their mean size): 22 down and 14 up by over 0.1 eV, and at worst by 2.0. It moved 88 barriers by a mean of 0.29 eV (22% of their mean size): 22 down and 24 up by over 0.1 eV, and at worst by 2.5. It moved those 15 cases' mean barriers by a mean of 0.16 eV (12% of their mean size). Going from the one k-point to the mesh moved 1309 barriers of voids and vacancies by a mean of 0.05 eV (5% of their mean size), and a 3×3×3 mesh then moved 16 voids' barriers by a mean of 0.02 eV (1% of their mean size). VASP's r²SCAN, on the same structures, differed from 23 barriers by a mean of 0.005 eV (0.5% of their mean size). The test of a top's order left 13 voids' barriers unchanged, 12 of them in metallic glasses. Three more, in trial cells of nitrides, gave no comparison, as the repeat found a lower start. No larger cell was tried.", "the_host": {"cells": "3 periodic cells with no surface, chosen from four or five for a low energy and no strong Bragg peak, though so small a cell can be partly ordered or demixed. Learned potentials quenched them from the melt (NEP89, under 1 GPa, at about 2 and 30 K/ps). The learned PET-MAD-S 1.6 annealed each briefly and kept whichever of 480 or more local disturbances, swaps of unlike atoms among them, lowered it, and r²SCAN relaxed it to about zero stress. Such a glass can still settle further, and a deposited film can be more porous, less pure or crystalline.", "atoms_in_a_cell": {"Cu": 6, "Pd": 78, "Si": 16}, "in_r²SCAN_without_spin": {"density_g_cm3": 10.33, "one_cell's_rough_bulk_modulus_GPa": 170, "states_at_the_Fermi_level_per_eV_and_atom": 0.42, "mean_Bader_charges_e": {"Cu": 0.23, "Pd": -0.25, "Si": 1.13}}}, "over_the_voids": {"solution_energy_eV": {"count": 6, "mean": {"r²SCAN": -0.16, "PBEsol": -0.18, "RPBE": -0.02}, "r²SCAN's_range": [-0.66, 0.45], "r²SCAN's_standard_error": 0.18, "methods'_agreement_beyond_0.05_eV": {"on_each_member's_sign": {"agree": 5, "disagree": 1}, "on_each_pair's_order": {"agree": 13, "disagree": 0, "too_close_to_tell": 2}}}, "barrier_eV": {"count": 6, "mean": {"r²SCAN": 1.2, "PBEsol": 1.26, "RPBE": 1.1}, "r²SCAN's_range": [0.56, 1.69], "r²SCAN's_standard_error": 0.17, "methods'_agreement_beyond_0.05_eV": {"on_each_member's_sign": {"agree": 6, "disagree": 0}, "on_each_pair's_order": {"agree": 14, "disagree": 0, "too_close_to_tell": 1}}}, "top_over_the_element_eV": {"count": 6, "mean": {"r²SCAN": 1.04, "PBEsol": 1.08, "RPBE": 1.08}, "r²SCAN's_range": [0.79, 1.54], "r²SCAN's_standard_error": 0.11, "methods'_agreement_beyond_0.05_eV": {"on_each_member's_sign": {"agree": 6, "disagree": 0}, "on_each_pair's_order": {"agree": 10, "disagree": 2, "too_close_to_tell": 3}}}}, "voids": [{"cell": 1, "took_the_site_of_a_host_atom": "Pd", "solution_energy_eV": {"r²SCAN": -0.49, "PBEsol": -0.6, "RPBE": -0.32}, "barrier_eV": {"r²SCAN": 1.59, "PBEsol": 1.61, "RPBE": 1.46}, "top_over_the_element_eV": {"r²SCAN": 1.1, "PBEsol": 1.02, "RPBE": 1.13}, "end_over_start_eV": {"r²SCAN": -0.07, "PBEsol": -0.08, "RPBE": -0.07}, "log10_of_the_hop's_rate_per_s": {"100 °C": {"r²SCAN": -8.6, "PBEsol": -8.9, "RPBE": -6.8, "spread": 2.1}, "400 °C": {"r²SCAN": 1.2, "PBEsol": 1.1, "RPBE": 2.2, "spread": 1.1}}, "in_r²SCAN": {"start's_distance_from_the_void_Å": 2.7, "at_the_start": {"neighbours": {"Cu": {"count": 1, "shortest_Å": 2.91, "mean_Å": 2.91}, "Pd": {"count": 11, "shortest_Å": 2.67, "mean_Å": 2.87}}, "charge_e": 0.62, "volume_Å³": 17.8, "moment_μB": 0.0, "atoms_near": "Pd -0.62 -2.40 -0.98; Pd 1.67 -0.94 -1.88; Pd -0.20 2.41 1.20; Pd -2.09 0.35 1.85; Pd 0.23 -2.31 1.68; Pd 2.62 -0.78 0.86; Pd -1.82 2.04 -0.94; Cu 2.22 1.74 0.70; Pd -2.77 -0.61 -0.66; Pd 0.94 2.35 -1.50; Pd 0.95 0.38 2.80; Pd -0.53 0.71 -3.08; Si -0.47 -1.67 -3.14"}, "host_atoms_displaced_over_1_Å_at_the_start": {"Cu": 1, "Pd": 2}, "rise_in_the_cell's_pressure_on_insertion_GPa": 2.43, "estimated_change_at_a_relaxed_volume_eV": {"solution_energy": -0.16, "barrier": -0.08}, "at_the_top": {"neighbours": {"Cu": {"count": 2, "shortest_Å": 2.73, "mean_Å": 2.83}, "Pd": {"count": 10, "shortest_Å": 2.57, "mean_Å": 2.9}}, "charge_e": 0.62, "volume_Å³": 17.8, "moment_μB": 0.0, "atoms_near": "Pd -2.16 -0.59 1.27; Pd 2.26 1.35 0.18; Pd 0.97 -0.40 2.49; Pd -0.60 -1.00 -2.44; Cu 2.40 -1.24 0.41; Pd 0.56 1.74 -2.19; Pd -2.26 1.11 -1.46; Cu 0.66 2.16 1.86; Pd 2.15 -0.31 -2.07; Pd -0.79 2.99 -0.15; Si -2.72 -1.20 -1.10; Pd -1.47 -2.88 -0.19; Pd 0.93 -2.89 -1.14; Pd 0.63 -3.01 1.71"}, "moving_most_across_the_top": "Pd, 2.6 Å from the guest", "at_the_end": {"neighbours": {"Cu": {"count": 1, "shortest_Å": 2.72, "mean_Å": 2.72}, "Pd": {"count": 10, "shortest_Å": 2.62, "mean_Å": 2.86}}, "charge_e": 0.64, "volume_Å³": 18.0, "moment_μB": 0.0}, "jump_Å": 3.16, "neighbours_left_behind": 9, "other_atoms_that_moved_over_1_Å": ["Pd 3.2", "Pd 2.8", "Pd 2.6", "Si 1.4", "Si 1.3", "Si 1.3", "Si 1.2", "Pd 1.2", "Pd 1.1", "Cu 1.1", "Cu 1.1", "Pd 1.0", "Cu 1.0"], "band": [[0.0, 0.0], [0.1, 0.23], [0.2, 0.09], [0.5, 0.06], [0.7, 0.36], [0.8, 0.59], [1.7, 1.2], [2.2], [2.9, 0.46], [3.1, 0.36], [3.2, 0.01]], "other_bands'_tops_eV": ["1.56", "1.48 (unfinished)", "1.86 (unfinished)", "2.17 (unfinished)", "2.12 (unfinished)"], "moved_with_spin": false, "rise_in_the_cell's_pressure_from_start_to_top_GPa": 0.53}}, {"cell": 1, "solution_energy_eV": {"r²SCAN": 0.29, "PBEsol": 0.39, "RPBE": 0.33}, "barrier_eV": {"r²SCAN": 0.56, "PBEsol": 0.51, "RPBE": 0.53}, "top_over_the_element_eV": {"r²SCAN": 0.85, "PBEsol": 0.9, "RPBE": 0.86}, "end_over_start_eV": {"r²SCAN": 0.15, "PBEsol": 0.11, "RPBE": 0.14}, "log10_of_the_hop's_rate_per_s": {"100 °C": {"r²SCAN": 5.4, "PBEsol": 6.0, "RPBE": 5.7, "spread": 0.6}, "400 °C": {"r²SCAN": 9.0, "PBEsol": 9.3, "RPBE": 9.2, "spread": 0.3}}, "in_r²SCAN": {"start's_distance_from_the_void_Å": 2.5, "at_the_start": {"neighbours": {"Cu": {"count": 1, "shortest_Å": 2.65, "mean_Å": 2.65}, "Pd": {"count": 9, "shortest_Å": 2.66, "mean_Å": 2.83}}, "charge_e": 0.58, "volume_Å³": 18.3, "moment_μB": 0.0, "atoms_near": "Cu -0.48 2.57 0.39; Pd 0.89 1.03 2.29; Pd 0.49 1.78 -1.93; Pd 0.50 -2.64 -0.08; Pd -2.10 -1.12 -1.41; Pd 0.59 -0.93 -2.55; Pd 2.63 -0.92 -0.27; Pd -2.58 0.64 1.03; Pd -1.99 -1.95 1.31; Si 0.10 -1.99 2.48; Pd -2.24 1.75 -1.46"}, "host_atoms_displaced_over_1_Å_at_the_start": {"Pd": 4, "Si": 1}, "rise_in_the_cell's_pressure_on_insertion_GPa": 3.4, "estimated_change_at_a_relaxed_volume_eV": {"solution_energy": -0.31, "barrier": -0.02}, "at_the_top": {"neighbours": {"Cu": {"count": 1, "shortest_Å": 3.14, "mean_Å": 3.14}, "Pd": {"count": 9, "shortest_Å": 2.62, "mean_Å": 2.87}}, "charge_e": 0.63, "volume_Å³": 18.8, "moment_μB": 0.0, "atoms_near": "Pd -1.01 1.68 -1.74; Pd 2.28 -1.32 0.33; Pd -0.64 0.91 2.42; Pd -0.86 -2.53 0.06; Pd -0.79 -1.02 -2.48; Pd 1.79 0.45 -2.17; Pd 2.66 1.47 0.41; Cu -1.90 2.42 0.62; Pd -3.00 -0.78 -0.85; Pd 1.92 -0.10 2.64; Si -1.30 -1.75 2.49; Pd 0.67 3.34 -0.12; Si 1.45 2.12 2.25"}, "moving_most_across_the_top": "the guest", "at_the_end": {"neighbours": {"Pd": {"count": 10, "shortest_Å": 2.61, "mean_Å": 2.82}}, "charge_e": 0.63, "volume_Å³": 17.5, "moment_μB": 0.0}, "jump_Å": 3.0, "neighbours_left_behind": 6, "other_atoms_that_moved_over_1_Å": ["Pd 2.4", "Pd 2.1", "Si 2.1", "Pd 1.2"], "band": [[0.0, 0.0], [0.7, 0.06], [0.2, 0.13], [1.4, 0.53], [2.3, 0.16], [2.5, -0.17], [2.5, -0.16], [2.6, 0.13], [2.7, 0.45], [2.9, 0.31], [3.0, 0.29]], "band's_warnings": ["neb_end_point"], "other_bands'_tops_eV": ["0.53", "0.53", "0.53", "0.80 (unfinished)", "0.87 (unfinished)", "0.88 (unfinished)"], "moved_with_spin": false, "rise_in_the_cell's_pressure_from_start_to_top_GPa": 0.12}}, {"cell": 2, "took_the_site_of_a_host_atom": "Pd", "solution_energy_eV": {"r²SCAN": -0.66, "PBEsol": -0.71, "RPBE": -0.5}, "barrier_eV": {"r²SCAN": 1.69, "PBEsol": 1.84, "RPBE": 1.57}, "top_over_the_element_eV": {"r²SCAN": 1.03, "PBEsol": 1.14, "RPBE": 1.06}, "end_over_start_eV": {"r²SCAN": 0.79, "PBEsol": 0.87, "RPBE": 0.71}, "log10_of_the_hop's_rate_per_s": {"100 °C": {"r²SCAN": -9.9, "PBEsol": -12.0, "RPBE": -8.3, "spread": 3.7}, "400 °C": {"r²SCAN": 0.5, "PBEsol": -0.7, "RPBE": 1.4, "spread": 2.1}}, "in_r²SCAN": {"start's_distance_from_the_void_Å": 2.6, "at_the_start": {"neighbours": {"Cu": {"count": 1, "shortest_Å": 2.84, "mean_Å": 2.84}, "Pd": {"count": 11, "shortest_Å": 2.78, "mean_Å": 2.95}}, "charge_e": 0.6, "volume_Å³": 19.1, "moment_μB": 0.0}, "host_atoms_displaced_over_1_Å_at_the_start": {"Pd": 4, "Si": 1}, "rise_in_the_cell's_pressure_on_insertion_GPa": 2.8, "estimated_change_at_a_relaxed_volume_eV": {"solution_energy": -0.22, "barrier": -0.17}, "at_the_top": {"neighbours": {"Cu": {"count": 1, "shortest_Å": 2.65, "mean_Å": 2.65}, "Pd": {"count": 7, "shortest_Å": 2.58, "mean_Å": 2.78}}, "charge_e": 0.63, "volume_Å³": 19.2, "moment_μB": 0.0, "atoms_near": "Pd -1.98 0.56 1.56; Pd 1.17 -1.88 -1.37; Cu 2.19 -0.41 1.44; Pd 2.09 0.91 -1.42; Pd -1.00 2.53 -0.40; Pd 0.08 -2.21 1.64; Pd -2.47 0.41 -1.30; Pd 0.16 -0.20 -3.26; Pd 0.51 -0.21 3.43; Si 1.32 3.13 -0.82; Pd 2.58 2.17 1.02"}, "moving_most_across_the_top": "Cu, 2.6 Å from the guest", "at_the_end": {"neighbours": {"Cu": {"count": 1, "shortest_Å": 2.82, "mean_Å": 2.82}, "Pd": {"count": 8, "shortest_Å": 2.64, "mean_Å": 2.82}}, "charge_e": 0.66, "volume_Å³": 18.0, "moment_μB": 0.0}, "jump_Å": 2.47, "neighbours_left_behind": 7, "other_atoms_that_moved_over_1_Å": ["Pd 2.9", "Cu 2.6", "Cu 2.5", "Pd 2.4", "Pd 1.5", "Pd 1.0", "Pd 1.0", "Pd 1.0", "Pd 1.0"], "band": [[0.0, 0.0], [0.1, 0.3], [0.3, 0.58], [0.2, 0.82], [0.3, 0.99], [0.8, 1.19], [1.5], [1.9, 1.39], [2.1, 1.42], [2.5, 0.98], [2.5, 0.67]], "other_bands'_tops_eV": ["1.96", "3.07 (unfinished)"], "moved_with_spin": false, "rise_in_the_cell's_pressure_from_start_to_top_GPa": 0.93}}, {"cell": 2, "took_the_site_of_a_host_atom": "Pd", "solution_energy_eV": {"r²SCAN": 0.45, "PBEsol": 0.44, "RPBE": 0.63}, "barrier_eV": {"r²SCAN": 1.09, "PBEsol": 1.26, "RPBE": 0.98}, "top_over_the_element_eV": {"r²SCAN": 1.54, "PBEsol": 1.7, "RPBE": 1.61}, "end_over_start_eV": {"r²SCAN": 0.51, "PBEsol": 0.51, "RPBE": 0.47}, "log10_of_the_hop's_rate_per_s": {"100 °C": {"r²SCAN": -1.8, "PBEsol": -4.2, "RPBE": -0.3, "spread": 3.9}, "400 °C": {"r²SCAN": 5.0, "PBEsol": 3.7, "RPBE": 5.8, "spread": 2.1}}, "in_r²SCAN": {"start's_distance_from_the_void_Å": 2.7, "at_the_start": {"neighbours": {"Cu": {"count": 2, "shortest_Å": 2.86, "mean_Å": 3.0}, "Pd": {"count": 10, "shortest_Å": 2.7, "mean_Å": 2.81}}, "charge_e": 0.57, "volume_Å³": 17.6, "moment_μB": 0.0, "atoms_near": "Pd -2.27 -0.54 -1.36; Pd -1.23 -0.52 2.37; Pd 0.71 1.79 1.95; Pd 1.18 -2.30 -0.98; Pd 1.87 2.00 -0.56; Pd -0.77 2.31 -1.39; Pd 2.58 -0.27 1.07; Pd 0.22 0.13 -2.82; Cu 0.80 -2.23 1.60; Pd -1.36 -2.57 0.17; Pd -2.59 1.40 0.56; Cu 2.58 -0.39 -1.73"}, "host_atoms_displaced_over_1_Å_at_the_start": {"Pd": 7, "Si": 5}, "rise_in_the_cell's_pressure_on_insertion_GPa": 2.96, "estimated_change_at_a_relaxed_volume_eV": {"solution_energy": -0.24, "barrier": -0.16}, "at_the_top": {"neighbours": {"Cu": {"count": 2, "shortest_Å": 2.61, "mean_Å": 2.65}, "Pd": {"count": 7, "shortest_Å": 2.67, "mean_Å": 2.8}}, "charge_e": 0.55, "volume_Å³": 18.7, "moment_μB": 0.0, "atoms_near": "Cu 2.01 0.48 -1.60; Pd -2.61 0.53 -0.21; Cu -0.92 -1.62 1.94; Pd -0.35 -2.58 -0.71; Pd 1.29 1.00 2.15; Pd 0.59 2.65 -0.15; Pd -0.75 1.53 -2.27; Pd 1.75 -1.76 1.47; Pd 0.20 -0.91 -2.94; Cu 2.24 -1.88 -1.74; Pd -2.39 -1.38 -2.06; Pd -1.08 2.63 2.15"}, "moving_most_across_the_top": "the guest", "at_the_end": {"neighbours": {"Cu": {"count": 3, "shortest_Å": 2.67, "mean_Å": 2.68}, "Pd": {"count": 7, "shortest_Å": 2.65, "mean_Å": 2.8}}, "charge_e": 0.57, "volume_Å³": 17.8, "moment_μB": 0.0}, "jump_Å": 3.21, "neighbours_left_behind": 7, "other_atoms_that_moved_over_1_Å": ["Pd 3.1", "Pd 2.4", "Si 2.0", "Pd 2.0", "Pd 1.6", "Pd 1.6", "Si 1.6", "Pd 1.3", "Pd 1.2", "Pd 1.2", "Pd 1.2", "Si 1.1"], "band": [[0.0, 0.0], [0.3, 0.29], [0.5, 0.22], [0.5, 0.44], [0.8, 0.77], [1.9, 1.0], [2.6, 0.2], [2.5, 0.68], [2.8, 0.67], [3.0, 0.74], [3.2, 0.51]], "band's_warnings": ["neb_end_point"], "other_bands'_tops_eV": ["1.47", "1.44 (unfinished)", "1.55 (unfinished)", "1.72 (unfinished)", "2.05 (unfinished)"], "moved_with_spin": false, "rise_in_the_cell's_pressure_from_start_to_top_GPa": 0.86}}, {"cell": 3, "took_the_site_of_a_host_atom": "Pd", "solution_energy_eV": {"r²SCAN": -0.46, "PBEsol": -0.44, "RPBE": -0.32}, "barrier_eV": {"r²SCAN": 1.25, "PBEsol": 1.33, "RPBE": 1.13}, "top_over_the_element_eV": {"r²SCAN": 0.79, "PBEsol": 0.89, "RPBE": 0.8}, "end_over_start_eV": {"r²SCAN": 0.81, "PBEsol": 1.01, "RPBE": 0.71}, "log10_of_the_hop's_rate_per_s": {"100 °C": {"r²SCAN": -3.9, "PBEsol": -5.1, "RPBE": -2.3, "spread": 2.8}, "400 °C": {"r²SCAN": 3.8, "PBEsol": 3.2, "RPBE": 4.7, "spread": 1.5}}, "in_r²SCAN": {"start's_distance_from_the_void_Å": 1.5, "at_the_start": {"neighbours": {"Pd": {"count": 10, "shortest_Å": 2.69, "mean_Å": 2.84}}, "charge_e": 0.64, "volume_Å³": 18.0, "moment_μB": 0.0}, "host_atoms_displaced_over_1_Å_at_the_start": {"Cu": 3, "Pd": 5, "Si": 1}, "rise_in_the_cell's_pressure_on_insertion_GPa": 2.74, "estimated_change_at_a_relaxed_volume_eV": {"solution_energy": -0.21, "barrier": -0.09}, "at_the_top": {"neighbours": {"Pd": {"count": 9, "shortest_Å": 2.57, "mean_Å": 2.83}}, "charge_e": 0.62, "volume_Å³": 18.3, "moment_μB": 0.0, "atoms_near": "Pd 1.40 1.57 -1.48; Pd -2.50 0.55 0.77; Pd 1.25 -2.34 0.39; Pd -0.36 -1.22 2.38; Pd -1.22 1.20 -2.25; Pd 2.57 0.27 1.32; Pd 0.68 2.06 2.00; Pd 1.94 -1.21 -2.03; Si -2.30 -1.90 0.75; Pd -0.72 3.04 -0.09; Pd -0.61 -1.35 -3.00; Pd -3.04 -0.97 -1.46; Pd -1.32 -3.12 -1.01"}, "moving_most_across_the_top": "the guest", "at_the_end": {"neighbours": {"Pd": {"count": 11, "shortest_Å": 2.67, "mean_Å": 2.92}}, "charge_e": 0.62, "volume_Å³": 18.3, "moment_μB": 0.0}, "jump_Å": 3.26, "neighbours_left_behind": 6, "other_atoms_that_moved_over_1_Å": ["Pd 2.7", "Pd 2.7", "Pd 2.2", "Cu 1.9", "Cu 1.3", "Si 1.3"], "band": [[0.0, 0.0], [0.1, 0.16], [0.0, 0.47], [0.6, 0.78], [1.1, 0.79], [1.2, 0.75], [1.2, 0.8], [1.6, 0.98], [2.5, 1.32], [3.1, 0.91], [3.3, 0.82]], "other_bands'_tops_eV": ["1.43", "1.57", "1.48 (unfinished)", "1.52 (unfinished)", "1.91 (unfinished)"], "moved_with_spin": false, "rise_in_the_cell's_pressure_from_start_to_top_GPa": 0.57}}, {"cell": 3, "took_the_site_of_a_host_atom": "Pd", "solution_energy_eV": {"r²SCAN": -0.11, "PBEsol": -0.17, "RPBE": 0.06}, "barrier_eV": {"r²SCAN": 1.04, "PBEsol": 1.02, "RPBE": 0.97}, "top_over_the_element_eV": {"r²SCAN": 0.93, "PBEsol": 0.84, "RPBE": 1.03}, "end_over_start_eV": {"r²SCAN": 0.23, "PBEsol": 0.22, "RPBE": 0.17}, "log10_of_the_hop's_rate_per_s": {"100 °C": {"r²SCAN": -1.1, "PBEsol": -0.8, "RPBE": -0.2, "spread": 0.9}, "400 °C": {"r²SCAN": 5.4, "PBEsol": 5.5, "RPBE": 5.9, "spread": 0.5}}, "in_r²SCAN": {"start's_distance_from_the_void_Å": 2.5, "at_the_start": {"neighbours": {"Cu": {"count": 1, "shortest_Å": 2.91, "mean_Å": 2.91}, "Pd": {"count": 9, "shortest_Å": 2.74, "mean_Å": 2.9}}, "charge_e": 0.6, "volume_Å³": 19.8, "moment_μB": 0.0, "atoms_near": "Pd 0.72 -1.56 -2.14; Pd -0.20 -2.73 0.30; Pd 1.89 1.96 0.46; Pd -0.67 2.73 -0.11; Pd -2.43 0.81 -1.18; Cu 2.64 0.20 -1.21; Pd -2.59 -0.89 1.03; Pd -0.11 1.65 2.43; Pd 0.77 1.37 -2.70; Pd 2.50 -2.04 0.25; Si -1.43 -0.20 3.04; Pd -2.24 -2.14 -1.48; Pd -1.36 -0.33 -3.26"}, "host_atoms_displaced_over_1_Å_at_the_start": {"Pd": 3, "Si": 2}, "rise_in_the_cell's_pressure_on_insertion_GPa": 2.76, "estimated_change_at_a_relaxed_volume_eV": {"solution_energy": -0.21, "barrier": -0.03}, "at_the_top": {"neighbours": {"Cu": {"count": 1, "shortest_Å": 3.14, "mean_Å": 3.14}, "Pd": {"count": 8, "shortest_Å": 2.65, "mean_Å": 2.76}}, "charge_e": 0.6, "volume_Å³": 18.3, "moment_μB": 0.0, "atoms_near": "Pd 1.61 -1.64 -1.33; Pd 0.86 2.45 -0.79; Pd -1.93 0.79 -1.77; Pd -1.20 -2.27 -1.01; Pd 0.77 -2.27 1.39; Pd 1.44 1.64 1.71; Pd -0.52 -0.21 2.76; Pd -1.13 2.33 1.20; Cu 1.73 0.78 -2.50; Si -2.59 0.48 1.71; Pd -2.20 -2.03 1.54; Pd -0.35 -0.94 -3.23; Pd 3.45 0.27 -0.72"}, "moving_most_across_the_top": "Si, 3.9 Å from the guest", "at_the_end": {"neighbours": {"Pd": {"count": 10, "shortest_Å": 2.58, "mean_Å": 2.94}}, "charge_e": 0.67, "volume_Å³": 18.9, "moment_μB": 0.0}, "jump_Å": 2.86, "neighbours_left_behind": 5, "other_atoms_that_moved_over_1_Å": ["Pd 2.5", "Si 2.1", "Si 1.9", "Si 1.8", "Pd 1.6", "Pd 1.5", "Pd 1.3", "Pd 1.1", "Si 1.1", "Si 1.1", "Cu 1.1", "Pd 1.0", "Pd 1.0"], "band": [[0.0, 0.0], [0.6, 0.32], [1.1, 0.65], [1.4, 0.8], [1.5, 1.06], [1.8, 1.12], [2.1, 1.06], [2.6, 0.88], [2.8, 0.81], [2.9, 0.51], [2.9, 0.3]], "other_bands'_tops_eV": ["1.54", "1.70", "1.96 (unfinished)"], "moved_with_spin": false, "rise_in_the_cell's_pressure_from_start_to_top_GPa": 0.2}}], "run_times": ["a search for paths on the learned potential PET-MAD-S 1.6 (101 atoms): 4,651 s on 16 vCPUs (AMD EPYC).", "r²SCAN relaxations and elastic bands in our DFT code, for a guest in a void, 15 runs (101 atoms): 30 to 133 s each on one H200.", "searches for saddles and their ends with the learned potential PET-MAD, and not DFT, 7 runs (101 atoms): 316 to 4,932 s each on 16 vCPUs (AMD EPYC, Intel Xeon).", "a search for paths on the learned potential PET-MAD-S 1.6, 2 runs (101 atoms): 1,822 to 2,306 s each on 4 vCPUs (AMD EPYC, Intel Xeon).", "searches for lower electronic states, and single points in r²SCAN, PBEsol and RPBE, in our DFT code, 6 runs (101 atoms): 77 to 92 s each on one H200.", "r²SCAN relaxation of an element's crystal in our DFT code (1 atoms): 8 s on 8 vCPUs (AMD EPYC).", "PBEsol relaxation of an element's crystal in our DFT code (1 atoms): 6 s on 8 vCPUs (AMD EPYC).", "RPBE relaxation of an element's crystal in our DFT code (1 atoms): 9 s on 8 vCPUs (AMD EPYC).", "searches for lower electronic states, and single points in r²SCAN, PBEsol and RPBE, in our DFT code, 3 runs (100 atoms): 29 to 38 s each on one H100."]}